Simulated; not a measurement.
{"formula": "MgV2O6", "space_group": "C2/m", "property": "relaxed structure and ground state", "method": {"name": "PBE+U (U = 2.4 eV on V)", "program": "dft", "in_general": "The crystal is relaxed with density functional theory in a plane-wave PAW code, using PBE+U, with spin. That is PBE, a GGA functional, with Dudarev's U of 2.4 eV on V, 2.8 eV on Cr, 3.9 eV on Mn, 3.5 eV on Fe, 3.32 eV on Co, 6.2 eV on Ni, 4.38 eV on Mo and 6.2 eV on W. DFT starts from a learned potential's guess (PET-MAD or PET-OMat) where that lies near the starting structure, and from the starting structure too where the guess goes far. A few collinear magnetic orders are tried wherever a moment survives, and the relaxation keeps the starting symmetry unless such an order, or an order of the orbitals, lowers it. All this is at 0 K, for perfectly ordered crystals, without zero-point energy, spin–orbit coupling or long-range dispersion forces. Each U acts on the metal's d orbitals, made orthogonal to its neighbours' orbitals. The values are those that Wang et al. use (2021, Sci. Rep. 11, 15496), but we refitted V's, Cr's and Fe's to measured enthalpies, since theirs act on other orbitals and are too strong on these. With a U the d electrons can settle in several states. So where a magnetic ion's electrons have a choice of orbitals, or a magnet has little or no gap, the DFT code searches for the lowest state within the cell. Where its orbitals have less symmetry than the crystal, the atoms are free to follow.", "caveats": ["The reference energies of O₂, F₂, Cl₂ and each metal with a U, and most values of U, were fitted to measured formation enthalpies, which may have included this crystal's."]}, "structure": {"cell": {"a": 10.118, "b": 3.509, "c": 7.046, "beta": 97.45}, "sites": [["Mg", "2a", 0, 0, 0], ["V", "4i", 0.2603, 0, 0.691], ["O", "4i", 0.1227, 0, 0.7909], ["O", "4i", 0.2205, 0, 0.3947], ["O", "4i", 0.392, 0, 0.8656]], "relaxed_in": "PBE+U (U = 2.4 eV on V)", "starting_structure": "a measured one from the Crystallography Open Database", "before_relaxation": {"space_group": "C2/m", "cell": {"a": 9.279, "b": 3.502, "c": 6.731, "beta": 111.77}, "sites": [["Mg", "2a", 0, 0, 0], ["V", "4i", 0.1949, 0, 0.6564], ["O", "4i", 0.0393, 0, 0.7236], ["O", "4i", 0.307, 0, 0.4348], ["O", "4i", 0.3483, 0, 0.8867]]}}, "values": {"volume_Å3_per_atom": 13.78, "density_g_per_cm3": 2.97, "formation_energy_eV_per_atom": -2.553, "band_gap_eV": 2.59, "least_direct_gap_eV": 2.78, "magnetic_order": "none"}, "measured": ["The calculation began from the structure of COD 1522587 (Ng and Calvo, Canadian Journal of Chemistry 50, 3619, 1972)."], "notes_on_the_results": {"notes": ["Relaxed MgV₂O₆: space group C2/m, 9 atoms in the primitive cell, 13.78 Å³ per atom, 2.97 g/cm³", "Neighbours: Mg has 6 O (2 at 2.05 and 4 at 2.21 Å) [MgO₆ octahedron, angles 75 to 105°]. V has 5 O at 1.64 to 2.07 Å [distorted VO₅ square pyramid]. O1 has 1 V at 1.64 Å and 1 Mg at 2.05 Å. O2 has 3 V (2 at 1.87 and 1 at 2.07 Å). O3 has 1 V at 1.69 Å and 2 Mg at 2.21 Å. The shortest V–V distance is 3.20 Å, Mg–Mg 3.51 Å and Mg–V 3.51 Å.", "DFT ends in this structure both from the starting structure and from a learned potential's guess.", "Formation energy: −2.553 eV per atom, from hcp Mg (space group P6_3/mmc), V's fitted energy and O₂'s fitted energy.", "Magnetism: no moments survive from a start with parallel spins.", "Occupations of the d shells' natural orbitals, out of 1 for each spin, with U = 2.4 eV on V: V, 0.38, 0.36, 0.32, 0.31, 0.24 in both spins.", "Band gap (PBE+U): 2.59 eV, indirect, from the zone-boundary point k = (0, 0, 0.5) to the zone-boundary point k = (0.5, 0.5, 0). The least direct gap is 2.78 eV, at a point near k = (0.06, 0, −0.27). Here k is in the reciprocal axes of the conventional cell."]}, "run_times": {"this_calculation": ["PBE+U single point, 3 runs (9 atoms): from 4 s (80 k-points, spin-polarised) to 10 s (384 k-points) on 4 vCPUs (AMD EPYC), summing to 18 s.", "PBE+U relaxation, 3 runs (9 atoms): from 4 s (48 k-points, 2 steps) to 12 s (72 k-points, 13 steps) on 4 vCPUs (AMD EPYC), summing to 28 s.", "PBE+U single point with band energies, 3 runs (9 atoms, 384 k-points): from 9 s (bands at 49 k-points) to 12 s (bands at 144 k-points) on 4 vCPUs (AMD EPYC), summing to 30 s.", "Together these used 5.1 vCPU-minutes."]}}